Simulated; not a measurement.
{"material": "amorphous SiO₂/largely crystalline HfO₂ with an oxide layer of 50% Nb and 50% W", "family": "dipole layers between amorphous silica and largely crystalline hafnia", "design": {"dopant": "W", "codopant": "Nb", "share": 50}, "added_cations_1e14_per_cm2": {"Nb": 3.63, "W": 3.63}, "method": "Learned potentials made this structure. NEP89 quenched the two films, and PET-MAD relaxed them, and then, with every mass set to 25 u, melted the middle of the stack at 5000 K, held it at 3200 K for 4.5 ps, cooled it to 1400 K in 9 ps and then to 100 K, and relaxed it. r²SCAN at 500 eV (PAW, Γ point, dipole correction) then relaxed it for up to 12 steps, towards 0.12 eV/Å. Atoms tagged 0 stayed where the potentials put them, and those tagged 2 moved as one body. The undoped stacks' and crystalline oxides' values were calculated beforehand in the DFT code, with the same PAW files. A threshold shift is the vacuum step of a blank, which is the same stack with a layer of HfO₂, less this stack's.", "check_against_measurements": "This method missed its check: for six elements, differences between mean shifts were 0.32 V off, where 0.25 was allowed and predicting no change gives 0.44. That supports a large change's direction, and not its size. The other quantities are unchecked. No measured shift was compared for Nb. No measured shift was compared for W.", "limits": "There is no silicon channel, gate metal or fixed charge, and the layer was put at the interface by hand. The potentials have no explicit long-range electrostatics. PET-MAD's energies favour large dipoles more than r²SCAN's do, so it probably exaggerates differences between layers. The slab's free faces can set its gap. The melt's height is fixed by an assumed volume for each oxide, which the added thickness mostly repeats.", "note": "This is one small glass. Its step scatters from glass to glass by 0.6 to 1.2 V, depending on the layer, so only the mean of many is a prediction. A state's shares are as the DFT code divides it among the atoms, and another division would give other shares.", "zero_of_the_shifts": "The blank only adds HfO₂ to HfO₂, which should shift nothing, yet its vacuum step lies 0.26 ± 0.05 V from that of the stack with no layer, for an unknown cause. So the zero of these shifts is unsure by about that much, and those from the blank were mostly more negative than the measured ones. This layer's mean shift is negative from the blank and positive from the stack with no layer, so the calculation doesn't show which way it moves a threshold.", "threshold_shift_of_all_cells_V": {"mean": -0.251, "standard_error": 0.067, "cells": 125, "mean_from_the_stack_with_no_layer": 0.015}, "r2SCAN": {"vacuum_step_hafnia_less_silica_eV": -1.278, "slab_gap_eV": 2.611, "highest_filled_state_shares": {"O": 0.93, "Si": 0.0, "Hf": 0.06, "Nb": 0.0, "W": 0.01}, "lowest_empty_state_shares": {"O": 0.36, "Si": 0.0, "Hf": 0.01, "Nb": 0.11, "W": 0.52}, "threshold_shift_V": -0.012, "largest_force_left_eV_per_angstrom": 0.116, "dopants": {"Nb": {"effective_coordination_number": 4.49, "oxygen_bond_angstrom": 1.912, "share_of_its_oxygens_on_Si": 0.15, "share_of_its_oxygens_on_Hf": 0.5}, "W": {"effective_coordination_number": 4.42, "oxygen_bond_angstrom": 1.826, "share_of_its_oxygens_on_Si": 0.0, "share_of_its_oxygens_on_Hf": 0.31}}, "Si_O_Si_bridges": 46, "oxygens_on_one_Si": 4, "O_O_bonds": 0}, "structure_from_the_learned_potentials": {"cell_angstrom": [10.5, 10.5, 30.0], "elements": "O O O Si O Si Si Si Si O O O Si O O Si O O Si O Si O O Si O Si O Si O Si O O O O O Si O O Si O Si O O O O O O Si O O O O O O O Si O Si Si Si Si O Si O O O O O Si O O O O Hf O Hf Hf O O O O O O O O O Hf Hf O O O Hf O Hf O O O O Hf O Hf O O O Hf O Hf Hf O O O O Hf Hf Hf O Hf Hf O Hf O O O Hf Hf Hf O O O Hf O Hf O O O O O O O O Hf O O O O O Nb O W O O Nb O O W W W O O O Nb O O O O Nb O O O O O O O O", "tags": "101001111001011111000011000010001111110101010010000100011110101101010100221221221222211121211122222122112111212212211112111122121221112121111222111111111111111111111111111111", "positions_angstrom": [[2.999, 5.359, 10.132], [8.64, 5.703, 7.49], [2.349, 9.854, 9.056], [5.654, 4.928, 6.68], [6.681, 10.021, 8.789], [6.138, 1.016, 9.032], [0.661, 4.11, 11.849], [3.309, 5.449, 11.766], [1.709, 4.867, 9.217], [6.353, 4.644, 8.126], [8.553, 8.902, 7.372], [1.148, 2.589, 12.204], [1.719, 0.686, 8.471], [5.029, 1.788, 12.665], [7.574, 5.958, 11.705], [8.22, 0.843, 10.733], [4.991, 0.942, 10.172], [9.469, 1.602, 11.379], [2.967, 1.622, 5.902], [2.766, 3.223, 5.591], [8.082, 9.222, 8.869], [2.188, 3.916, 7.96], [7.875, 7.768, 9.583], [0.59, 1.398, 11.267], [8.873, 7.211, 5.343], [7.969, 4.474, 8.337], [9.904, 9.843, 5.331], [2.728, 4.519, 6.544], [9.605, 4.366, 12.225], [0.227, 0.651, 5.872], [0.451, 7.987, 6.712], [4.494, 1.259, 5.408], [6.939, 3.522, 12.213], [8.975, 10.126, 9.89], [8.29, 4.345, 9.91], [2.724, 8.338, 9.354], [1.201, 1.508, 9.768], [6.355, 8.084, 11.645], [8.563, 2.838, 5.949], [0.925, 10.409, 11.842], [8.208, 5.837, 5.919], [7.42, 1.784, 9.682], [2.876, 1.287, 7.496], [4.394, 4.355, 12.275], [8.455, 3.114, 7.562], [5.592, 3.574, 5.815], [1.807, 5.145, 12.41], [9.53, 8.482, 6.158], [0.432, 0.506, 7.487], [6.58, 5.996, 5.872], [1.726, 0.815, 5.21], [1.582, 7.969, 10.546], [4.114, 5.325, 6.806], [0.811, 6.047, 8.498], [7.326, 1.817, 5.533], [7.757, 7.441, 11.171], [4.548, 9.709, 12.134], [5.401, 0.549, 11.722], [4.75, 8.198, 11.512], [1.43, 6.865, 7.246], [5.47, 3.332, 12.988], [1.761, 5.754, 6.095], [8.111, 4.456, 11.544], [0.689, 4.161, 10.221], [8.563, 4.352, 5.263], [3.928, 6.93, 12.148], [5.712, 1.647, 7.647], [4.21, 8.224, 9.973], [5.797, 2.002, 6.076], [9.541, 9.493, 13.716], [2.737, 7.598, 7.877], [9.898, 2.016, 5.568], [8.201, 3.143, 22.977], [9.675, 10.142, 24.362], [6.763, 1.336, 21.141], [9.677, 3.142, 24.362], [1.838, 8.392, 23.258], [6.804, 8.459, 21.068], [0.471, 4.89, 24.729], [2.951, 6.642, 22.974], [6.552, 4.509, 17.188], [5.672, 6.644, 22.78], [8.53, 1.394, 24.79], [3.279, 4.892, 24.788], [8.199, 6.646, 22.978], [4.326, 1.614, 20.596], [5.592, 3.307, 20.655], [2.662, 8.387, 19.337], [0.47, 8.393, 24.732], [9.559, 8.396, 21.014], [5.671, 10.143, 22.781], [5.219, 10.225, 20.656], [4.303, 5.023, 20.871], [0.186, 6.619, 20.638], [0.424, 3.142, 22.774], [5.719, 1.392, 24.737], [2.953, 3.143, 22.973], [8.53, 8.395, 24.79], [4.425, 3.141, 24.364], [7.142, 3.209, 19.362], [7.088, 1.394, 23.266], [3.278, 1.393, 24.787], [1.626, 6.52, 19.214], [9.384, 2.411, 18.192], [7.09, 4.893, 23.264], [9.533, 1.596, 20.829], [5.521, 6.71, 20.626], [0.188, 10.111, 20.638], [0.422, 10.141, 22.775], [6.833, 5.015, 21.118], [0.422, 6.643, 22.775], [8.531, 4.895, 24.789], [8.153, 8.394, 19.486], [7.086, 8.394, 23.267], [1.84, 4.891, 23.258], [1.558, 1.294, 21.05], [2.925, 4.956, 19.442], [5.166, 3.233, 16.602], [9.65, 4.615, 20.28], [4.422, 10.142, 24.365], [1.616, 8.306, 21.168], [4.405, 3.418, 18.897], [1.605, 4.867, 21.147], [8.091, 5.066, 18.957], [1.839, 1.393, 23.258], [9.675, 6.643, 24.361], [9.099, 10.196, 19.263], [5.719, 4.892, 24.734], [1.849, 3.227, 19.174], [4.422, 6.641, 24.364], [5.674, 3.142, 22.78], [8.042, 1.394, 19.545], [3.132, 7.016, 15.038], [3.812, 1.76, 17.172], [3.277, 8.392, 24.786], [4.292, 8.385, 20.717], [0.47, 1.393, 24.729], [3.642, 10.279, 19.18], [3.708, 4.831, 16.79], [0.456, 2.774, 15.816], [0.434, 3.077, 20.699], [2.95, 10.143, 22.974], [8.199, 10.144, 22.978], [5.718, 8.392, 24.739], [2.358, 9.942, 15.125], [8.267, 7.444, 15.046], [4.126, 6.618, 16.682], [9.306, 6.805, 19.176], [1.87, 8.353, 15.455], [9.236, 7.917, 11.732], [7.241, 10.024, 15.236], [7.606, 5.68, 15.885], [5.352, 3.423, 14.618], [4.141, 6.655, 18.738], [10.496, 1.628, 16.984], [8.908, 9.1, 15.28], [6.482, 10.131, 16.976], [2.612, 8.075, 17.168], [1.063, 9.434, 19.036], [1.253, 7.996, 13.517], [3.168, 1.669, 18.866], [7.051, 0.304, 11.741], [1.438, 1.102, 17.893], [6.423, 1.467, 16.969], [9.628, 0.25, 16.185], [0.475, 8.6, 12.002], [7.875, 8.892, 17.343], [8.928, 5.324, 17.146], [5.785, 6.708, 15.983], [6.827, 6.707, 19.09], [4.991, 9.308, 16.805], [6.514, 10.287, 19.017], [7.876, 4.671, 14.533], [0.094, 8.336, 15.943]]}, "structure_after_r2SCAN": {"cell_angstrom": [10.5, 10.5, 30.0], "elements": "O O O Si O Si Si Si Si O O O Si O O Si O O Si O Si O O Si O Si O Si O Si O O O O O Si O O Si O Si O O O O O O Si O O O O O O O Si O Si Si Si Si O Si O O O O O Si O O O O Hf O Hf Hf O O O O O O O O O Hf Hf O O O Hf O Hf O O O O Hf O Hf O O O Hf O Hf Hf O O O O Hf Hf Hf O Hf Hf O Hf O O O Hf Hf Hf O O O Hf O Hf O O O O O O O O Hf O O O O O Nb O W O O Nb O O W W W O O O Nb O O O O Nb O O O O O O O O", "tags": "101001111001011111000011000010001111110101010010000100011110101101010100221221221222211121211122222122112111212212211112111122121221112121111222111111111111111111111111111111", "positions_angstrom": [[3.031, 5.426, 10.051], [8.64, 5.703, 7.49], [2.335, 9.859, 9.058], [5.654, 4.928, 6.68], [6.681, 10.021, 8.789], [6.166, 1.028, 9.028], [0.755, 4.139, 11.858], [3.384, 5.483, 11.664], [1.728, 4.883, 9.198], [6.353, 4.644, 8.126], [8.553, 8.902, 7.372], [1.218, 2.609, 12.194], [1.719, 0.686, 8.471], [5.129, 1.844, 12.678], [7.619, 5.971, 11.637], [8.277, 0.864, 10.712], [5.041, 0.991, 10.19], [9.543, 1.618, 11.332], [2.967, 1.622, 5.902], [2.766, 3.223, 5.591], [8.082, 9.222, 8.869], [2.188, 3.916, 7.96], [7.896, 7.763, 9.558], [0.666, 1.455, 11.209], [8.873, 7.211, 5.343], [7.969, 4.474, 8.337], [9.904, 9.843, 5.331], [2.728, 4.519, 6.544], [9.696, 4.407, 12.206], [0.227, 0.651, 5.872], [0.451, 7.987, 6.712], [4.494, 1.259, 5.408], [7.056, 3.519, 12.118], [9.002, 10.116, 9.884], [8.376, 4.352, 9.881], [2.75, 8.349, 9.336], [1.242, 1.607, 9.704], [6.413, 8.118, 11.621], [8.563, 2.838, 5.949], [1.106, 10.455, 11.648], [8.208, 5.837, 5.919], [7.472, 1.781, 9.647], [2.876, 1.287, 7.496], [4.494, 4.364, 12.038], [8.455, 3.114, 7.562], [5.592, 3.574, 5.815], [1.924, 5.164, 12.382], [9.53, 8.482, 6.158], [0.432, 0.506, 7.487], [6.58, 5.996, 5.872], [1.726, 0.815, 5.21], [1.6, 7.944, 10.488], [4.114, 5.325, 6.806], [0.811, 6.047, 8.498], [7.326, 1.817, 5.533], [7.808, 7.463, 11.149], [4.622, 9.743, 12.137], [5.467, 0.591, 11.731], [4.812, 8.244, 11.477], [1.43, 6.865, 7.246], [5.569, 3.416, 12.827], [1.761, 5.754, 6.095], [8.215, 4.492, 11.508], [0.752, 4.18, 10.235], [8.563, 4.352, 5.263], [4.009, 6.945, 12.069], [5.712, 1.647, 7.647], [4.244, 8.299, 9.947], [5.797, 2.002, 6.076], [9.774, 9.877, 13.342], [2.737, 7.598, 7.877], [9.898, 2.016, 5.568], [8.553, 3.776, 22.536], [10.027, 10.775, 23.92], [7.111, 1.943, 20.696], [10.028, 3.775, 23.92], [2.189, 9.025, 22.817], [7.148, 9.086, 20.648], [0.822, 5.523, 24.288], [3.302, 7.275, 22.532], [6.81, 5.132, 16.879], [6.023, 7.277, 22.339], [8.881, 2.026, 24.349], [3.63, 5.525, 24.347], [8.551, 7.278, 22.536], [4.661, 2.223, 20.212], [5.94, 3.919, 20.242], [3.008, 9.02, 18.939], [0.822, 9.026, 24.291], [9.908, 9.024, 20.577], [6.022, 10.775, 22.339], [5.566, 10.83, 20.249], [4.657, 5.639, 20.418], [0.533, 7.245, 20.201], [0.776, 3.774, 22.332], [6.071, 2.025, 24.296], [3.305, 3.775, 22.532], [8.882, 9.027, 24.349], [4.776, 3.774, 23.922], [7.477, 3.817, 18.956], [7.44, 2.026, 22.824], [3.629, 2.026, 24.346], [1.968, 7.145, 18.782], [9.655, 3.016, 17.694], [7.441, 5.526, 22.822], [9.882, 2.24, 20.35], [5.857, 7.343, 20.196], [0.521, 10.748, 20.187], [0.773, 10.774, 22.333], [7.188, 5.647, 20.668], [0.774, 7.276, 22.334], [8.883, 5.528, 24.348], [8.499, 9.011, 19.072], [7.438, 9.027, 22.826], [2.192, 5.524, 22.817], [1.927, 1.927, 20.558], [3.27, 5.59, 18.989], [5.445, 3.778, 16.371], [9.997, 5.238, 19.86], [4.773, 10.775, 23.923], [1.952, 8.933, 20.73], [4.725, 3.978, 18.513], [1.959, 5.502, 20.703], [8.414, 5.688, 18.572], [2.19, 2.026, 22.816], [10.027, 7.276, 23.92], [9.438, 10.81, 18.827], [6.071, 5.525, 24.293], [2.182, 3.871, 18.744], [4.774, 7.274, 23.923], [6.026, 3.774, 22.338], [8.378, 2.003, 19.089], [3.443, 7.583, 14.693], [4.116, 2.277, 16.843], [3.629, 9.025, 24.345], [4.63, 9.005, 20.336], [0.822, 2.026, 24.288], [3.984, 10.883, 18.807], [3.984, 5.442, 16.527], [0.737, 3.414, 15.342], [0.779, 3.721, 20.264], [3.301, 10.776, 22.533], [8.55, 10.776, 22.536], [6.07, 9.025, 24.298], [2.522, 10.409, 14.614], [8.561, 7.956, 14.72], [4.446, 7.219, 16.306], [9.647, 7.416, 18.747], [2.1, 8.85, 15.114], [9.275, 7.937, 11.716], [7.535, 10.583, 14.848], [7.873, 6.194, 15.529], [5.506, 3.751, 14.41], [4.496, 7.32, 18.355], [10.786, 2.246, 16.499], [9.186, 9.614, 14.962], [6.794, 10.728, 16.581], [2.933, 8.678, 16.787], [1.42, 10.082, 18.606], [1.333, 8.143, 13.387], [3.456, 2.264, 18.536], [7.113, 0.344, 11.734], [1.71, 1.771, 17.461], [6.775, 2.059, 16.646], [9.937, 0.848, 15.697], [0.503, 8.7, 11.878], [8.202, 9.486, 16.934], [9.241, 5.864, 16.745], [6.093, 7.296, 15.587], [7.167, 7.348, 18.661], [5.292, 9.925, 16.409], [6.857, 10.833, 18.602], [8.021, 5.087, 14.239], [0.343, 8.915, 15.714]]}, "run_times": ["melt and quench of 2 cells with the learned potential PET-MAD, 64 runs (174 atoms): 2,181 to 5,642 s each on 4 vCPUs (AMD EPYC, Intel Xeon).", "r²SCAN relaxation, 128 runs (174 atoms): 111 to 949 s each on 16 vCPUs (AMD EPYC, Intel Xeon).", "HSE06 single point, 4 runs (174 atoms): 442 to 530 s each on 16 vCPUs (AMD EPYC)."]}